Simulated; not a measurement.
{"formula": "La2NiIrO6", "space_group": "P2_1/c", "property": "magnetic ground state among collinear orders", "method": {"name": "r²SCAN", "program": "The DFT code, and the DFT code for spin–orbit coupling, in r²SCAN's locally collinear form", "known_error": "On oxides and halides that come out as metals without a U in our tests, it told rightly whether a magnet has a net moment or is an antiferromagnet in 25 of 44, and gave moments to 32 of 38 that have no magnetic order. Its competing phases and elements may have used any of our builds. Put on one zero, their energies agreed within 0.13 meV per atom in nine of ten, but about one magnetic run in fifty ended in another state."}, "notes": ["The moments are spins alone, and a site's is that within a sphere whose radius is about 0.4 of its atom's shortest bond. That holds only a third to three quarters of a 4d or 5d ion's spin.", "A label such as O1 counts that element's sites, in the structure's order.", "The values with spin–orbit coupling rest on a further run, with no atom moved and the spins started along c. All the others leave it out.", "In our tests r²SCAN made most magnetic metals' net moments too large, a few by over half. A weak moment can be several times too large, and even a large one may not be real.", "The ground state's two gaps alone don't show whether spin–orbit coupling has inverted the bands.", "Without a U, r²SCAN can turn an insulating oxide or halide with moments into a metal.", "The magnetic orders were compared without spin–orbit coupling, which is strong on Ir, and can change which is lowest."], "caution": "Some of these results are doubtful; see the notes after them.", "values": {"magnetic_order": "ferromagnetic", "kind_of_order_is_decided_in_this_method": true, "net_moment_μB_per_formula_unit": 3.0, "magnetisation_T": 0.28, "site_moments_μB": {"Ni": 1.62, "Ir": 0.5, "O1": 0.12, "O2": 0.06, "O3": 0.13}, "spin_polarisation_at_fermi_level_percent": -98, "whole_band_gap_of_the_insulating_spin_eV": 2.58, "with_spin_orbit": {"sizes_of_spin_moments_μB": {"Ni": 1.61, "Ir": 0.21}, "net_spin_moment_μB_per_formula_unit": 2.03}, "without_it_on_the_same_k_points": {"sizes_of_spin_moments_μB": {"Ni": 1.63, "Ir": 0.5}, "net_spin_moment_μB_per_formula_unit": 3.0}, "list_of_orders": [{"order": "parallel spins", "energy_meV_per_magnetic_atom": 0}, {"order": "spins opposed in none of the Ir–Ni pairs at 3.91 Å, half at 3.99 Å and none of the Ni–Ni pairs at 5.78 Å", "energy_meV_per_magnetic_atom": 8.3}, {"order": "spins opposed in none of the Ir–Ni pairs at 3.91 Å, half at 3.99 Å and all of the Ni–Ni pairs at 5.78 Å", "energy_meV_per_magnetic_atom": 8.6}, {"order": "Ir opposed to Ni (spins opposed in all of the Ir–Ni pairs at 3.91 Å, all at 3.99 Å and none of the Ni–Ni pairs at 5.78 Å) (0.4 μB on Ir)", "energy_meV_per_magnetic_atom": 24}]}, "structure": {"cell": {"a": 5.501, "b": 5.776, "c": 9.611, "beta": 125.58}, "sites": [["La", "4e", 0.2366, 0.0516, 0.7505], ["Ni", "2a", 0, 0, 0], ["Ir", "2d", 0.5, 0, 0.5], ["O", "4e", 0.1654, 0.2033, 0.458], ["O", "4e", 0.2553, 0.7038, 0.4546], ["O", "4e", 0.337, 0.027, 0.2531]], "relaxed_in": "r²SCAN", "starting_structure": "a calculated one from the Materials Project"}, "ground_state": {"method": "r²SCAN", "program": "The DFT code, and the DFT code for spin–orbit coupling, in r²SCAN's locally collinear form", "energy_above_hull_meV_per_atom": 0}, "notes_on_the_results": {"notes": ["By their coarse meshes of k-points, the list's energies can be several meV off.", "The polarisation is averaged over about 0.1 eV, and is negative since it favours the minority spin.", "In r²SCAN+U the crystal comes out ferrimagnetic instead.", "The pairs that O bridges at over 140° are Ir–O–Ni at 3.91 Å (152°) and 3.99 Å (150 to 153°).", "This is the lowest state found from 19 collinear starts. The list's distances and energies, per Ni or Ir atom, are from rougher runs with fewer k-points, on the structure relaxed from parallel spins. With the two compared states relaxed and with the full k-points, the best other state of short period (spins opposed in none of the Ir–Ni pairs at 3.91 Å, half at 3.99 Å and all of Ni–Ni at 5.78 Å) lies 8.4 meV per Ni or Ir atom higher. An order that turns over less often, as with two layers up and two down, or unevenly, as with one spin in four, lies closer to parallel spins, at +6.7 meV per Ni or Ir atom with the full k-points, but isn't counted as the best other state. At least one more order whose period is longer than the shortest in its direction lies closer too, and isn't counted either. The list leaves out further states, from +8.6 up.", "It is a half-metal, with its gap in the majority spin.", "The run with the coupling has a gap of 0.33 eV, and the ground state has none without it, where one under 0.05 eV counts as none. With the coupling, single spins ended up to 50° from their starting order and axis, so its changes include that.", "With spin–orbit coupling, Ir's spin density can point many ways within each atom, and r²SCAN has no unique form for that. The run with it takes the locally collinear form, which follows the spin's direction at each point. The gap and Ir's spin can depend strongly on that choice, and on the code. The projected form, which is the DFT code's default and takes only the spin along one axis, tends to give narrower gaps, and the multicollinear form wider ones. None is known to be the most accurate.", "The integral of the spin density's size, whatever its direction, is 2.90 μB per formula unit with the coupling and 3.12 without it."]}}